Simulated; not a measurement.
{"material": "amorphous Sc₁O₁.₂₉N₀.₁₄ on Si", "family": "amorphous insulators on silicon, germanium and other cubic channels", "design": {"channel": "Si", "host": "Sc", "guest": null, "share": 0.3, "nitrogen": 0.1}, "what": "one periodic stack of amorphous Sc₁O₁.₂₉N₀.₁₄ and Si(001), with two interfaces", "formula": "Sc49N9O76Si88", "method": "A stack is periodic, with two abrupt interfaces on Si(001), and has no native oxide, interlayer, hydrogen or fixed charge. The insulator has just enough extra anions to take the electrons of the faces' cut bonds. The insulator was melted and quenched between the faces by the learned potential PET-MAD, with every mass set to 25 u, under restraints that keep the channel whole, its back bonds free of anions, the anions apart and the film unpolarised. Then r²SCAN relaxed it for up to about eight steps at one k-point, with the channel's inner planes held, and lined up the two sides by the potentials at their atoms. The insulator's edges are medians over 6 cells of the glass alone, which PET-MAD quenched and r²SCAN relaxed. They are from PBE0 with 1/ε∞ of exact exchange, in one snapshot of PET-MAD's zero-point and 300 K vibrations. The channel's edges are HSE06's at r²SCAN's lattice, with the valence edge raised as spin–orbit coupling raises r²SCAN's. The code is our DFT code, but for the channel's lattice and spin–orbit shift and the glass's ε∞, which are VASP's.", "check_against_measurements": {"summary": "This method failed its check, against internal photoemission from one group on 12 channels and photoemission from seven groups on silicon. Between channels, a change in the insulator's conduction edge over the channel's valence edge was 0.68 eV off (root mean square), where 0.5 was allowed and predicting no change gives 0.70. A change of insulator was 0.69 eV off for electrons, against 0.64, and 0.87 for holes, against 0.92. Without silica, both were about twice as far off as predicting no change. Against internal photoemission, the conduction edges of insulators other than silica lay 0.5 eV too low on silicon, on average, and 0.5 eV too high on germanium. Barriers for holes were 0.7 eV too high on average, and Al₂O₃'s and HfO₂'s on silicon 0.9 to 2.3 eV too high. Nine of the alloy channels weren't compared, SiGe among them. The channel's gap, which the barrier for electrons subtracts, is unchecked, as are the density, the permittivity and the bonds.", "properties": {}}, "caveats": ["The potential feels no long-range field, and it sets where the ions near the interface end up, and so the interface's dipole. Melting eight pairs again in r²SCAN moved their mean barriers by up to 0.7 eV, and the standard errors leave that out.", "A stack has a gap if r²SCAN gives it over 0.3 eV at its one k-point. The others are averaged in, and the mean is unsound if they are the majority.", "By our own rule, a cell is partly crystallised if its cations' strongest Bragg peak is over half a perfect crystal's. Glassy ones have 0.15 to 0.4 of it, and some lie between.", "The hybrid's gaps of these glasses can miss those of real films by about 2 eV either way. Silica's is 9.9 eV against a measured 8.9 (Afanas'ev and Stesmans, 2000)."], "against_photoemission": "This very pair wasn't compared. In the check's Sc₂O₃ on Si, the insulator's conduction edge over the channel's valence edge is 0.33 eV below one group's measured value, and the barrier for holes is 0.51 eV above what follows from that group's gap of the insulator. Nitrogen moves the valence edge, and this design may miss by another amount.", "this_stack": {"electron_barrier_ev": 2.49, "hole_barrier_ev": 1.448, "r2scan_gap_at_one_k_point_ev": 0.206}, "mean_of_all_stacks": {"electron_barrier_ev": 1.734, "hole_barrier_ev": 2.204, "percent_with_a_gap": 80.0}, "partly_crystallised": false, "strongest_bragg_peak_of_the_cations": 0.156, "mean_atom_of_the_channel_faces": {"bonds_to_insulator_anions": 1.875, "bonds_to_insulator_cations": 0.0, "bonds_along_the_face": 0.125, "share_with_under_four_bonds": 0.0}, "largest_force_left_ev_angstrom": 0.116, "quench_ps": 13.8, "structure_from_learned_potential": {"lattice_angstrom": [[10.88, 0.0, 0.0], [0.0, 10.88, 0.0], [0.0, 0.0, 31.273]], "sites_fractional": [["Si", 0.9789, 0.0025, 0.4358], ["Si", 0.2764, 0.2875, 0.4338], ["Si", 0.0235, 0.5102, 0.4341], ["Si", 0.2342, 0.7167, 0.4455], ["Si", 0.5599, 0.0358, 0.4337], ["Si", 0.7045, 0.2058, 0.4326], ["Si", 0.4933, 0.4793, 0.4312], ["Si", 0.778, 0.7878, 0.434], ["Si", 0.1337, 0.3818, 0.3874], ["Si", 0.3821, 0.1243, 0.3971], ["Si", 0.1302, 0.8757, 0.3996], ["Si", 0.3759, 0.6274, 0.3938], ["Si", 0.6251, 0.3652, 0.3885], ["Si", 0.87, 0.1297, 0.3894], ["Si", 0.6325, 0.881, 0.3884], ["Si", 0.8789, 0.628, 0.3943], ["Si", 0.0018, 0.253, 0.3479], ["Si", 0.2523, 0.9995, 0.3524], ["Si", 0.005, 0.7544, 0.3506], ["Si", 0.2568, 0.5076, 0.3463], ["Si", 0.4957, 0.2448, 0.3473], ["Si", 0.7538, 0.0034, 0.3449], ["Si", 0.5004, 0.7514, 0.3491], ["Si", 0.7524, 0.5014, 0.3495], ["Si", 0.125, 0.125, 0.3044], ["Si", 0.375, 0.375, 0.3044], ["Si", 0.125, 0.625, 0.3044], ["Si", 0.375, 0.875, 0.3044], ["Si", 0.625, 0.125, 0.3044], ["Si", 0.875, 0.375, 0.3044], ["Si", 0.625, 0.625, 0.3044], ["Si", 0.875, 0.875, 0.3044], ["Si", 0.0, 0.0, 0.2609], ["Si", 0.25, 0.25, 0.2609], ["Si", 0.0, 0.5, 0.2609], ["Si", 0.25, 0.75, 0.2609], ["Si", 0.5, 0.0, 0.2609], ["Si", 0.75, 0.25, 0.2609], ["Si", 0.5, 0.5, 0.2609], ["Si", 0.75, 0.75, 0.2609], ["Si", 0.125, 0.375, 0.2174], ["Si", 0.375, 0.125, 0.2174], ["Si", 0.125, 0.875, 0.2174], ["Si", 0.375, 0.625, 0.2174], ["Si", 0.625, 0.375, 0.2174], ["Si", 0.875, 0.125, 0.2174], ["Si", 0.625, 0.875, 0.2174], ["Si", 0.875, 0.625, 0.2174], ["Si", 0.0, 0.25, 0.1739], ["Si", 0.25, 0.0, 0.1739], ["Si", 0.0, 0.75, 0.1739], ["Si", 0.25, 0.5, 0.1739], ["Si", 0.5, 0.25, 0.1739], ["Si", 0.75, 0.0, 0.1739], ["Si", 0.5, 0.75, 0.1739], ["Si", 0.75, 0.5, 0.1739], ["Si", 0.125, 0.125, 0.1305], ["Si", 0.375, 0.375, 0.1305], ["Si", 0.125, 0.625, 0.1305], ["Si", 0.375, 0.875, 0.1305], ["Si", 0.625, 0.125, 0.1305], ["Si", 0.875, 0.375, 0.1305], ["Si", 0.625, 0.625, 0.1305], ["Si", 0.875, 0.875, 0.1305], ["Si", 0.0076, 0.9915, 0.0867], ["Si", 0.2568, 0.2417, 0.0836], ["Si", 0.0022, 0.4961, 0.089], ["Si", 0.2584, 0.7424, 0.0841], ["Si", 0.4969, 0.0032, 0.0858], ["Si", 0.7449, 0.2549, 0.0889], ["Si", 0.4977, 0.5014, 0.0834], ["Si", 0.7483, 0.7497, 0.0846], ["Si", 0.1222, 0.3697, 0.0448], ["Si", 0.3811, 0.1172, 0.0344], ["Si", 0.1368, 0.8687, 0.0407], ["Si", 0.3792, 0.6195, 0.0333], ["Si", 0.6275, 0.3767, 0.0411], ["Si", 0.8686, 0.1198, 0.0514], ["Si", 0.6117, 0.8741, 0.0414], ["Si", 0.8795, 0.6146, 0.0446], ["Si", 0.9712, 0.2562, 0.0077], ["Si", 0.2725, 0.9646, 0.9882], ["Si", 0.0247, 0.7171, 0.0025], ["Si", 0.2175, 0.5014, 0.9954], ["Si", 0.5355, 0.2344, 0.9937], ["Si", 0.7334, 0.0189, 0.005], ["Si", 0.4846, 0.7756, 0.9882], ["Si", 0.7789, 0.4748, 0.9977], ["Sc", 0.8216, 0.1733, 0.9359], ["Sc", 0.7981, 0.3424, 0.5956], ["N", 0.5116, 0.3791, 0.7511], ["Sc", 0.1479, 0.6135, 0.725], ["O", 0.3013, 0.2026, 0.7145], ["O", 0.5743, 0.9839, 0.482], ["Sc", 0.5475, 0.5228, 0.5861], ["Sc", 0.6077, 0.9556, 0.7086], ["O", 0.6898, 0.8877, 0.8189], ["O", 0.5929, 0.7482, 0.9542], ["O", 0.7335, 0.8317, 0.7308], ["O", 0.0494, 0.7094, 0.5937], ["O", 0.7336, 0.9185, 0.5778], ["O", 0.4375, 0.3988, 0.6579], ["Sc", 0.3914, 0.0774, 0.8428], ["O", 0.3386, 0.9025, 0.8516], ["Sc", 0.3587, 0.7704, 0.5524], ["Sc", 0.1044, 0.4844, 0.9004], ["O", 0.8135, 0.2902, 0.8909], ["O", 0.8134, 0.9823, 0.9627], ["O", 0.9737, 0.992, 0.7341], ["Sc", 0.8567, 0.919, 0.8436], ["Sc", 0.9933, 0.3527, 0.6789], ["O", 0.9404, 0.5497, 0.8893], ["N", 0.3635, 0.8523, 0.9656], ["O", 0.2067, 0.7224, 0.7784], ["O", 0.6746, 0.173, 0.7597], ["O", 0.8655, 0.3498, 0.9853], ["O", 0.6681, 0.4204, 0.5486], ["O", 0.9486, 0.2092, 0.6355], ["O", 0.6675, 0.4619, 0.6323], ["O", 0.0037, 0.1766, 0.9638], ["O", 0.3233, 0.2104, 0.8856], ["N", 0.1934, 0.0193, 0.9447], ["Sc", 0.3522, 0.4203, 0.7161], ["O", 0.1628, 0.3745, 0.6465], ["Sc", 0.0044, 0.715, 0.8678], ["O", 0.5739, 0.6808, 0.5477], ["O", 0.2206, 0.4651, 0.7626], ["O", 0.0175, 0.242, 0.7307], ["Sc", 0.8407, 0.0714, 0.6221], ["O", 0.5236, 0.1286, 0.6935], ["Sc", 0.2951, 0.5027, 0.629], ["O", 0.4417, 0.6727, 0.8058], ["Sc", 0.2539, 0.8447, 0.9034], ["O", 0.0365, 0.7621, 0.7114], ["O", 0.2607, 0.9092, 0.6671], ["Sc", 0.3617, 0.8452, 0.7856], ["Sc", 0.6309, 0.8606, 0.5264], ["O", 0.9976, 0.4978, 0.721], ["O", 0.6773, 0.5725, 0.7802], ["O", 0.9621, 0.9204, 0.6273], ["O", 0.8308, 0.7796, 0.886], ["N", 0.8616, 0.364, 0.807], ["Sc", 0.8652, 0.7784, 0.5957], ["O", 0.4356, 0.2085, 0.528], ["O", 0.7195, 0.2315, 0.4831], ["Sc", 0.8601, 0.134, 0.7372], ["Sc", 0.3567, 0.0716, 0.6705], ["Sc", 0.601, 0.3136, 0.6691], ["O", 0.4773, 0.9205, 0.5573], ["O", 0.4877, 0.0198, 0.7873], ["Sc", 0.6996, 0.5845, 0.5118], ["O", 0.0937, 0.2937, 0.8899], ["O", 0.6131, 0.4339, 0.8562], ["Sc", 0.4697, 0.1925, 0.7537], ["Sc", 0.0199, 0.2667, 0.5], ["O", 0.3227, 0.1957, 0.7988], ["Sc", 0.9986, 0.5514, 0.569], ["Sc", 0.7157, 0.3811, 0.7598], ["Sc", 0.2598, 0.5876, 0.8209], ["O", 0.8133, 0.72, 0.6516], ["O", 0.3699, 0.4373, 0.8454], ["Sc", 0.5689, 0.0117, 0.6063], ["O", 0.9673, 0.8038, 0.813], ["Sc", 0.0267, 0.3953, 0.7765], ["O", 0.0102, 0.0951, 0.4739], ["Sc", 0.8859, 0.859, 0.6922], ["Sc", 0.7964, 0.4495, 0.8608], ["Sc", 0.229, 0.3104, 0.8389], ["Sc", 0.078, 0.292, 0.595], ["Sc", 0.8091, 0.5353, 0.6661], ["O", 0.2243, 0.9694, 0.7678], ["N", 0.3815, 0.4724, 0.5706], ["O", 0.1224, 0.4239, 0.5491], ["O", 0.7157, 0.7507, 0.4793], ["Sc", 0.7708, 0.7269, 0.9413], ["O", 0.0748, 0.8722, 0.8901], ["O", 0.8447, 0.6385, 0.5495], ["O", 0.963, 0.423, 0.47], ["N", 0.6798, 0.1808, 0.5988], ["Sc", 0.3809, 0.7678, 0.6736], ["O", 0.4999, 0.295, 0.9485], ["Sc", 0.003, 0.9641, 0.9381], ["O", 0.482, 0.8201, 0.7351], ["O", 0.8509, 0.0829, 0.8082], ["Sc", 0.6349, 0.7511, 0.7765], ["O", 0.2321, 0.9065, 0.5659], ["O", 0.5819, 0.5282, 0.4677], ["O", 0.924, 0.2721, 0.5532], ["O", 0.5549, 0.1597, 0.8573], ["O", 0.7536, 0.5458, 0.9536], ["O", 0.1183, 0.4713, 0.8348], ["O", 0.202, 0.2705, 0.4779], ["O", 0.0872, 0.228, 0.8072], ["Sc", 0.6125, 0.2432, 0.5352], ["Sc", 0.1465, 0.8486, 0.6176], ["Sc", 0.3284, 0.0688, 0.5561], ["O", 0.3838, 0.387, 0.4506], ["Sc", 0.074, 0.8602, 0.764], ["N", 0.7765, 0.3563, 0.6994], ["O", 0.9067, 0.0632, 0.8914], ["O", 0.1239, 0.6127, 0.4523], ["O", 0.2234, 0.4144, 0.952], ["O", 0.6552, 0.1381, 0.9812], ["Sc", 0.2991, 0.3467, 0.5332], ["Sc", 0.4927, 0.3188, 0.8851], ["Sc", 0.6564, 0.0713, 0.8123], ["O", 0.8808, 0.8914, 0.4477], ["O", 0.1164, 0.6099, 0.98], ["O", 0.5208, 0.9054, 0.6558], ["O", 0.2992, 0.7477, 0.4901], ["O", 0.4026, 0.1011, 0.6119], ["N", 0.3023, 0.5983, 0.6895], ["N", 0.9275, 0.4621, 0.6222], ["Sc", 0.9353, 0.2129, 0.8454], ["O", 0.7756, 0.0282, 0.6807], ["O", 0.1917, 0.6586, 0.8806], ["Sc", 0.5171, 0.5028, 0.806], ["Sc", 0.1722, 0.1424, 0.7569], ["Sc", 0.1952, 0.214, 0.9338], ["O", 0.9519, 0.7811, 0.9627], ["O", 0.1984, 0.1963, 0.5611], ["O", 0.3294, 0.7103, 0.6122]]}, "structure_after_r2scan": {"lattice_angstrom": [[10.88, 0.0, 0.0], [0.0, 10.88, 0.0], [0.0, 0.0, 31.273]], "sites_fractional": [["Si", 0.9771, 0.0055, 0.4374], ["Si", 0.2713, 0.288, 0.4359], ["Si", 0.0177, 0.5146, 0.4351], ["Si", 0.2305, 0.7182, 0.4462], ["Si", 0.5612, 0.0419, 0.4364], ["Si", 0.7055, 0.2086, 0.4322], ["Si", 0.4897, 0.479, 0.432], ["Si", 0.7777, 0.7905, 0.4351], ["Si", 0.1294, 0.3825, 0.3891], ["Si", 0.3812, 0.1253, 0.3993], ["Si", 0.1287, 0.8774, 0.3984], ["Si", 0.3733, 0.6289, 0.3933], ["Si", 0.6258, 0.3676, 0.3879], ["Si", 0.8694, 0.1322, 0.3885], ["Si", 0.6287, 0.8836, 0.3907], ["Si", 0.8764, 0.6314, 0.3943], ["Si", 0.0027, 0.2535, 0.3482], ["Si", 0.2535, 0.0012, 0.3528], ["Si", 0.0045, 0.7546, 0.3508], ["Si", 0.2542, 0.5061, 0.3474], ["Si", 0.4952, 0.2445, 0.3483], ["Si", 0.7521, 0.0019, 0.3462], ["Si", 0.5009, 0.7525, 0.3499], ["Si", 0.7527, 0.5032, 0.3497], ["Si", 0.125, 0.125, 0.3044], ["Si", 0.375, 0.375, 0.3044], ["Si", 0.125, 0.625, 0.3044], ["Si", 0.375, 0.875, 0.3044], ["Si", 0.625, 0.125, 0.3044], ["Si", 0.875, 0.375, 0.3044], ["Si", 0.625, 0.625, 0.3044], ["Si", 0.875, 0.875, 0.3044], ["Si", 0.0, 0.0, 0.2609], ["Si", 0.25, 0.25, 0.2609], ["Si", 0.0, 0.5, 0.2609], ["Si", 0.25, 0.75, 0.2609], ["Si", 0.5, 0.0, 0.2609], ["Si", 0.75, 0.25, 0.2609], ["Si", 0.5, 0.5, 0.2609], ["Si", 0.75, 0.75, 0.2609], ["Si", 0.125, 0.375, 0.2174], ["Si", 0.375, 0.125, 0.2174], ["Si", 0.125, 0.875, 0.2174], ["Si", 0.375, 0.625, 0.2174], ["Si", 0.625, 0.375, 0.2174], ["Si", 0.875, 0.125, 0.2174], ["Si", 0.625, 0.875, 0.2174], ["Si", 0.875, 0.625, 0.2174], ["Si", 0.0, 0.25, 0.1739], ["Si", 0.25, 0.0, 0.1739], ["Si", 0.0, 0.75, 0.1739], ["Si", 0.25, 0.5, 0.1739], ["Si", 0.5, 0.25, 0.1739], ["Si", 0.75, 0.0, 0.1739], ["Si", 0.5, 0.75, 0.1739], ["Si", 0.75, 0.5, 0.1739], ["Si", 0.125, 0.125, 0.1305], ["Si", 0.375, 0.375, 0.1305], ["Si", 0.125, 0.625, 0.1305], ["Si", 0.375, 0.875, 0.1305], ["Si", 0.625, 0.125, 0.1305], ["Si", 0.875, 0.375, 0.1305], ["Si", 0.625, 0.625, 0.1305], ["Si", 0.875, 0.875, 0.1305], ["Si", 0.0056, 0.9934, 0.0874], ["Si", 0.2556, 0.2429, 0.0845], ["Si", 0.0019, 0.4963, 0.0898], ["Si", 0.2575, 0.7428, 0.0847], ["Si", 0.4958, 0.0041, 0.0868], ["Si", 0.7439, 0.2558, 0.0894], ["Si", 0.4965, 0.5022, 0.0842], ["Si", 0.7467, 0.7517, 0.0858], ["Si", 0.1196, 0.3679, 0.0456], ["Si", 0.3778, 0.1179, 0.0358], ["Si", 0.1346, 0.8716, 0.0424], ["Si", 0.3767, 0.619, 0.0338], ["Si", 0.6265, 0.3792, 0.0421], ["Si", 0.8661, 0.1199, 0.0516], ["Si", 0.6089, 0.8736, 0.043], ["Si", 0.8785, 0.6186, 0.0471], ["Si", 0.965, 0.259, 0.008], ["Si", 0.2669, 0.9664, 0.9905], ["Si", 0.0233, 0.7198, 0.0047], ["Si", 0.2134, 0.5011, 0.9971], ["Si", 0.532, 0.235, 0.9968], ["Si", 0.7282, 0.0185, 0.0064], ["Si", 0.4786, 0.7775, 0.99], ["Si", 0.7778, 0.4825, 0.0004], ["Sc", 0.8136, 0.172, 0.9356], ["Sc", 0.7846, 0.3406, 0.5902], ["N", 0.5031, 0.3783, 0.7597], ["Sc", 0.1458, 0.6118, 0.7263], ["O", 0.291, 0.2103, 0.7186], ["O", 0.581, 0.0018, 0.4863], ["Sc", 0.5382, 0.5158, 0.5795], ["Sc", 0.6006, 0.9447, 0.7084], ["O", 0.6809, 0.889, 0.8205], ["O", 0.5852, 0.7547, 0.9552], ["O", 0.7278, 0.8255, 0.7326], ["O", 0.0435, 0.7075, 0.5952], ["O", 0.7269, 0.9135, 0.5779], ["O", 0.4258, 0.3765, 0.6627], ["Sc", 0.3849, 0.0779, 0.8459], ["O", 0.3324, 0.9025, 0.8545], ["Sc", 0.3446, 0.7724, 0.5551], ["Sc", 0.0961, 0.4852, 0.901], ["O", 0.8103, 0.2951, 0.8931], ["O", 0.8026, 0.9749, 0.9637], ["O", 0.9637, 0.9873, 0.7366], ["Sc", 0.8479, 0.9208, 0.844], ["Sc", 0.9822, 0.3529, 0.6805], ["O", 0.9332, 0.5526, 0.8903], ["N", 0.3552, 0.8521, 0.9688], ["O", 0.2009, 0.7223, 0.78], ["O", 0.6654, 0.1753, 0.7608], ["O", 0.8638, 0.3588, 0.9879], ["O", 0.6573, 0.4092, 0.5438], ["O", 0.9524, 0.1979, 0.64], ["O", 0.6499, 0.4558, 0.6275], ["O", 0.9939, 0.18, 0.9639], ["O", 0.3162, 0.2108, 0.8881], ["N", 0.1857, 0.0227, 0.9482], ["Sc", 0.3528, 0.42, 0.7219], ["O", 0.1488, 0.3791, 0.646], ["Sc", 0.9975, 0.7191, 0.87], ["O", 0.5759, 0.6752, 0.5467], ["O", 0.2161, 0.4671, 0.7657], ["O", 0.0044, 0.241, 0.7328], ["Sc", 0.8378, 0.0699, 0.6241], ["O", 0.5084, 0.1139, 0.6951], ["Sc", 0.2936, 0.4925, 0.6342], ["O", 0.434, 0.6742, 0.8088], ["Sc", 0.2486, 0.8412, 0.9056], ["O", 0.0357, 0.7614, 0.7115], ["O", 0.2598, 0.9197, 0.6695], ["Sc", 0.3541, 0.8465, 0.7885], ["Sc", 0.6249, 0.8571, 0.5274], ["O", 0.9962, 0.4949, 0.7225], ["O", 0.6723, 0.5723, 0.7865], ["O", 0.9542, 0.9157, 0.6297], ["O", 0.8284, 0.789, 0.8893], ["N", 0.8521, 0.365, 0.8082], ["Sc", 0.8614, 0.7764, 0.5968], ["O", 0.4304, 0.209, 0.5291], ["O", 0.7277, 0.2362, 0.4821], ["Sc", 0.8518, 0.1287, 0.7394], ["Sc", 0.3385, 0.0898, 0.671], ["Sc", 0.5964, 0.298, 0.6625], ["O", 0.4709, 0.9149, 0.5581], ["O", 0.4792, 0.0215, 0.7908], ["Sc", 0.7044, 0.581, 0.5106], ["O", 0.087, 0.2945, 0.8914], ["O", 0.6051, 0.4382, 0.8636], ["Sc", 0.462, 0.1892, 0.7558], ["Sc", 0.0078, 0.2762, 0.5012], ["O", 0.314, 0.1933, 0.8015], ["Sc", 0.9961, 0.5479, 0.5714], ["Sc", 0.7029, 0.38, 0.7599], ["Sc", 0.2538, 0.5878, 0.8224], ["O", 0.808, 0.7145, 0.6521], ["O", 0.3615, 0.4388, 0.8492], ["Sc", 0.5653, 0.9996, 0.609], ["O", 0.9611, 0.805, 0.8149], ["Sc", 0.0188, 0.3965, 0.778], ["O", 0.0075, 0.0988, 0.4748], ["Sc", 0.8799, 0.8536, 0.6933], ["Sc", 0.7881, 0.4539, 0.8618], ["Sc", 0.2228, 0.3109, 0.8406], ["Sc", 0.0655, 0.2843, 0.5968], ["Sc", 0.7882, 0.5284, 0.6618], ["O", 0.215, 0.9697, 0.7709], ["N", 0.3636, 0.4785, 0.5724], ["O", 0.1018, 0.4078, 0.5464], ["O", 0.7172, 0.7511, 0.4804], ["Sc", 0.7657, 0.7433, 0.9448], ["O", 0.0724, 0.8749, 0.8921], ["O", 0.8417, 0.6288, 0.5511], ["O", 0.9503, 0.4344, 0.4716], ["N", 0.671, 0.1806, 0.6017], ["Sc", 0.3774, 0.7725, 0.6754], ["O", 0.4923, 0.2948, 0.952], ["Sc", 0.998, 0.966, 0.9392], ["O", 0.4745, 0.822, 0.7373], ["O", 0.8418, 0.085, 0.8093], ["Sc", 0.6277, 0.7499, 0.7789], ["O", 0.2238, 0.9092, 0.5677], ["O", 0.5779, 0.532, 0.4674], ["O", 0.9145, 0.2523, 0.5546], ["O", 0.5489, 0.1615, 0.86], ["O", 0.7526, 0.5608, 0.9581], ["O", 0.1106, 0.4718, 0.8364], ["O", 0.1963, 0.2717, 0.4799], ["O", 0.0791, 0.2301, 0.8091], ["Sc", 0.6085, 0.2245, 0.5324], ["Sc", 0.1445, 0.8446, 0.6206], ["Sc", 0.327, 0.0668, 0.558], ["O", 0.3811, 0.3868, 0.4504], ["Sc", 0.0684, 0.8578, 0.7652], ["N", 0.7586, 0.3602, 0.6977], ["O", 0.8974, 0.0642, 0.8925], ["O", 0.1208, 0.615, 0.4529], ["O", 0.2172, 0.4158, 0.9534], ["O", 0.6498, 0.1379, 0.9837], ["Sc", 0.2878, 0.343, 0.5367], ["Sc", 0.4838, 0.3193, 0.8886], ["Sc", 0.6475, 0.0737, 0.814], ["O", 0.8804, 0.8942, 0.4487], ["O", 0.1143, 0.6121, 0.9833], ["O", 0.5317, 0.8779, 0.6549], ["O", 0.294, 0.7531, 0.4904], ["O", 0.4055, 0.0939, 0.6133], ["N", 0.3055, 0.5965, 0.6922], ["N", 0.9138, 0.4509, 0.6209], ["Sc", 0.9265, 0.2159, 0.8465], ["O", 0.7676, 0.0243, 0.6821], ["O", 0.1839, 0.6596, 0.8827], ["Sc", 0.5131, 0.5049, 0.8124], ["Sc", 0.1626, 0.1423, 0.7597], ["Sc", 0.1883, 0.2167, 0.9355], ["O", 0.9521, 0.785, 0.9651], ["O", 0.2038, 0.197, 0.5687], ["O", 0.308, 0.7212, 0.6151]]}, "definitions": "The barrier for holes is the channel's valence edge less the insulator's, and that for electrons is the insulator's conduction edge less the channel's. By our own rule, the glass's valence edge passes over one filled level for every 20 anions, which in oxides usually puts it 0.2 to 0.7 eV under the highest, and with nitrogen can put it further. Its conduction edge passes over up to as many empty levels that are spread over fewer than ten atoms.", "run_times": ["r²SCAN and HSE06 on the channel's crystal in our DFT code (8 atoms): 26 s on 16 vCPUs (Intel Xeon).", "melt, quench and vibrations of the glass with PET-MAD, 6 runs (107 atoms): 2,250 to 2,379 s each on 4 vCPUs (AMD EPYC).", "r²SCAN relaxation of the glass in our DFT code, 6 runs (107 atoms): 133 to 619 s each on 16 vCPUs (AMD EPYC, Intel Xeon).", "levels of the glass in our DFT code, once with HSE06 and twice with dielectric-dependent PBE0, 6 runs (107 atoms): 190 to 621 s each on 16 vCPUs (AMD EPYC, Intel Xeon).", "melt and quench of the insulator on the channel with PET-MAD, 10 runs (222 atoms): 523 to 1,394 s each on 16 vCPUs (AMD EPYC, Intel Xeon).", "r²SCAN relaxation of the stack in our DFT code, 10 runs (222 atoms): 98 to 248 s each on 16 vCPUs (AMD EPYC, Intel Xeon)."]}